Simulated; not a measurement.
{"formula": "LaH2I", "space_group": "P-3m1", "property": "relaxed structure and formation energy", "method": {"name": "r²SCAN+rVV10", "program": "dft", "known_error": "On layered crystals in our tests, it missed measured formation enthalpies by 0.08 eV per atom and volumes by 1.9% on average. Its competing phases and elements may have used any of our builds. Put on one zero, their energies agreed within 0.13 meV per atom in nine of ten, but about one magnetic run in fifty ended in another state."}, "notes": ["A learned potential took the relaxation's first steps, and DFT finished it. No distortion of lower symmetry was looked for, except any that an order of spins or orbitals brings, so the crystal may be unstable against one.", "The values with spin–orbit coupling rest on a further run, with no atom moved. All the others leave it out.", "The hull is built from a list of measured and predicted phases of these elements, in the same method. Most of those were relaxed by a learned potential and then loosely by DFT, which in a few left the potential's cell as it was.", "The formation energy leaves out zero-point energy, which matters with so much hydrogen.", "A label such as H1 counts that element's sites, in the structure's order.", "The formation energy is relative to double hcp La, H₂ molecules and solid I₂.", "The gap in r²SCAN+rVV10 is typically 20 to 30% too narrow, by our tests."], "values": {"formation_energy_eV_per_atom": -1.117, "energy_above_hull_meV_per_atom": 0, "cohesive_energy_eV_per_atom": 3.71, "band_gap_eV": 2.47, "gap_is_direct": false, "least_direct_gap_eV": 2.98, "density_g_per_cm3": 5.35, "volume_Å3_per_atom": 20.76, "magnetic_order": "none", "formation_energy_with_spin_orbit_eV_per_atom": -1.112, "band_gap_with_spin_orbit_eV": 2.46, "least_direct_gap_with_spin_orbit_eV": 2.94, "dimensions_of_bonding": 2, "is_polar": false, "nearest_neighbours_Å": {"La–H": 2.38, "H–I": 3.24}, "neighbours": {"La": "7 H (3 at 2.38, 1 at 2.43 and 3 at 2.57 Å) and 3 I at 3.26 Å", "H1": "3 La at 2.38 Å", "H2": "4 La (1 at 2.43 and 3 at 2.57 Å)", "I": "1 H at 3.24 Å and 3 La at 3.26 Å"}, "lowest_mixture_of_other_formulas": [{"formula": "LaH3", "space_group": "Fm-3m", "share_of_atoms": 0.5, "formation_energy_eV_per_atom": -0.704, "structure_is_from": "the Materials Project"}, {"formula": "LaHI2", "space_group": "P6_3/mmc", "share_of_atoms": 0.5, "formation_energy_eV_per_atom": -1.515, "structure_is_by_analogy": true}], "energy_above_that_mixture_meV_per_atom": -7}, "structure": {"cell": {"a": 4.103, "c": 11.394}, "sites": [["La", "2d", "1/3", "2/3", 0.1507], ["H", "2c", 0, 0, 0.1339], ["H", "2d", "1/3", "2/3", 0.9375], ["I", "2d", "1/3", "2/3", 0.6529]], "relaxed_in": "r²SCAN+rVV10", "before_relaxation": {"source": "a guess, made by putting other elements into another crystal's structure, and relaxing or resizing it with learned potentials", "space_group": "P-3m1", "cell": {"a": 4.136, "c": 11.579}, "sites": [["La", "2d", "1/3", "2/3", 0.1504], ["H", "2c", 0, 0, 0.135], ["H", "2d", "1/3", "2/3", 0.9393], ["I", "2d", "1/3", "2/3", 0.6568]]}}, "notes_on_the_results": {"notes": ["Through its 7 H and 3 I, La shares faces with 6 La, and edges with 3 La.", "The strongest bonds, judged by their lengths, form layers, and the shortest contact between those is I–I at 4.21 Å.", "An estimate puts this formula's other structure higher. It rests on a stored DFT result in the DFT code's r²SCAN+D4, shifted by a fit to the scale of the DFT code's r²SCAN+rVV10. Only the shift depends on a structure that a learned potential relaxed. The nearest is in space group Pmmn, and is estimated to lie about 5 meV per atom higher.", "The relaxed crystal is itself among the listed phases, one built by analogy with a form of AcH₂I.", "No moments survive from a start with parallel spins.", "The band gap is indirect, from Γ to K. The least direct gap lies at a point near k = (0.06, 0, 0). Here k is in the reciprocal axes of the conventional cell."]}, "run_times": {"relaxation_and_ground_state": ["The learned potential PET-MAD, first guess at the structure, which DFT may not use (8 atoms): 12 s on 4 vCPUs (AMD EPYC).", "r²SCAN+rVV10 single point, 2 runs (8 atoms): 7 s (50 k-points) and 10 s (72 k-points, spin-polarised) on 4 vCPUs (Intel Xeon).", "r²SCAN+rVV10 relaxation (8 atoms, 72 k-points, 7 steps): 14 s on 4 vCPUs (Intel Xeon).", "r²SCAN+rVV10 relaxation (8 atoms, 243 k-points, 2 steps): 6 s on 16 vCPUs (Intel Xeon).", "r²SCAN+rVV10 single point with band energies, 3 runs (8 atoms, 72 k-points): from 10 s (bands at 32 k-points) to 13 s (bands at 58 k-points) on 4 vCPUs (Intel Xeon), summing to 33 s.", "r²SCAN+rVV10+SOC single point with band energies (8 atoms, 50 k-points, bands at 12 k-points): 8 s on 16 vCPUs (Intel Xeon).", "Together these used 8.8 vCPU-minutes."]}}